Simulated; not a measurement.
{"formula": "Ti2NiP5", "space_group": "Pnma", "property": "plasma frequency and Fermi velocity", "method": {"name": "r²SCAN", "program": "The DFT code and BoltzTraP2 26.3.1", "known_error": "In our tests on 28 metals, its plasma frequencies missed the measured ones by 13% in the median and were mostly too high, most of all in the magnets Fe and FeSn, at 1.7 and 2.6 times the measured."}, "notes": ["BoltzTraP2 interpolated the bands from 580 irreducible k-points. The sums over the Fermi surface are at 300 K, without spin–orbit coupling. The plasma frequency is Drude's, unscreened. All electrons are taken to have one mean free path λ, which isn't calculated. Correlations that make electrons heavier are left out."], "values": {"plasma_frequency_eV": 2.63, "rms_fermi_velocity_1e5_m_per_s": 4.02, "resistivity_times_mean_free_path_1e-16_ohm_m2": 31.1, "lowest_plasma_frequency_eV": 1.56, "highest_plasma_frequency_eV": 3.37, "resistivity_times_mean_free_path_along_best_axis_1e-16_ohm_m2": 19.2, "resistivity_times_mean_free_path_along_worst_axis_1e-16_ohm_m2": 76.4}, "structure": {"cell": {"a": 11.128, "b": 3.323, "c": 12.413}, "sites": [["Ti", "4c", 0.0964, 0.25, 0.234], ["Ti", "4c", 0.344, 0.25, 0.401], ["Ni", "4c", 0.3451, 0.25, 0.1709], ["P", "4c", 0.0666, 0.25, 0.0353], ["P", "4c", 0.0736, 0.25, 0.769], ["P", "4c", 0.2829, 0.25, 0.6131], ["P", "4c", 0.3241, 0.25, 0.8742], ["P", "4c", 0.4375, 0.25, 0.018]], "relaxed_in": "r²SCAN", "starting_structure": "a calculated one from the Materials Project"}, "ground_state": {"method": "r²SCAN", "program": "dft", "energy_above_hull_meV_per_atom": 0, "magnetic_order": "none"}, "notes_on_the_results": {"notes": ["The plasma frequency is 3.37 eV along b, 2.65 along a and 1.56 along c, with a root mean square of 2.63.", "The resistivity times λ is 19.2 × 10⁻¹⁶ Ω m² along b, 31.8 along a and 76.4 along c, with a harmonic mean of 31.1."]}, "run_times": {"this_property": ["r²SCAN single point with band energies, 7 runs (32 atoms, 108 k-points): from 24 s (bands at 44 k-points) to 89 s (bands at 580 k-points) on 16 vCPUs (AMD EPYC), summing to 6.6 min.", "BoltzTraP2, band interpolation and Boltzmann transport, 4 runs (32 atoms, 8 bands): from 2 s (44 irreducible k-points) to 4 s (580 irreducible k-points) on 4 vCPUs (Intel Xeon), summing to 10 s.", "Together these used 1.8 vCPU-hours."]}}